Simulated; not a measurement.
{"formula": "Ni3CdN", "space_group": "Pm-3m", "property": "phonon-limited electrical resistivity", "method": {"name": "Harmonic phonons and their coupling to the electrons by linear response in r²SCAN, without spin–orbit coupling, and then the Boltzmann equation, whose result our own script scales to the converged plasma energy", "program": "dft", "known_error": "In our tests it gave 0.35 to 1.6 times the measured resistivities of 37 compounds, and typically 0.85 times."}, "notes": ["The mesh of phonons stands for a supercell 13 Å wide. The electrons' smearing of 0.4 eV, with which the phonons were calculated, can hide a weak charge-density wave. For the sums over the Fermi surface, the phonons and their coupling were interpolated onto a much denser mesh.", "The wire is a square one along an edge of the cubic cell, whose walls scatter every electron diffusely. Wires in other directions may differ: in our two tests on cubic metals, they gave up to 7% more in NiAl, and about twice as much in ReO₃.", "In our tests on 20 superconductors, λ in r²SCAN was typically 1.5 times the value inferred from experiment."], "caution": "Some of these results are doubtful; see the notes after them.", "values": {"resistivity_300K_microohm_cm": 40, "resistivity_rise_300K_percent_per_K": 0.37, "resistivity_77K_microohm_cm": 6.7, "resistivity_of_8nm_wire_along_best_of_three_axes_300K_microohm_cm": 61, "current_weighted_mean_free_path_300K_nm": 6.7, "drude_lifetime_300K_fs": 9.9, "electronic_thermal_conductivity_by_wiedemann_franz_300K_W_per_m_K": 18, "plasma_energy_eV": 3.5, "root_mean_square_fermi_speed_1e6_m_per_s": 0.33, "states_of_both_spins_at_fermi_level_per_eV_per_atom": 0.48, "electron_phonon_coupling_lambda": 0.76, "transport_electron_phonon_coupling": 0.64, "phonon_energy_below_which_half_of_the_transport_coupling_lies_meV": 14, "phonon_energy_below_which_half_of_the_resistivity_at_77K_lies_meV": 10}, "structure": {"cell": {"a": 3.817}, "sites": [["Ni", "3c", 0, 0.5, 0.5], ["Cd", "1a", 0, 0, 0], ["N", "1b", 0.5, 0.5, 0.5]], "relaxed_in": "r²SCAN", "starting_structure": "a measured one from the Crystallography Open Database"}, "ground_state": {"method": "r²SCAN", "program": "dft", "energy_above_hull_meV_per_atom": 0, "magnetic_order": "none"}, "notes_on_the_results": {"notes": ["In μΩ cm, the resistivity is 1207 times the transport coupling, λ_tr, over the square of the plasma energy in eV, times 0.93 for how fully 300 K excites the phonons, and times 0.68 for the rest: the current favours the states that scatter least, and the bands change within kT of the Fermi level. The rise with temperature and the value at 77 K are by Ziman's formula, which at 77 K lay 10 to 80% above the full Boltzmann equation in our tests.", "The mean free path isn't scaled to the converged plasma energy, and its convergence with the mesh for the Fermi surface wasn't checked. With an eighth of the points on the mesh for the Fermi surface, the resistivity comes out within 1%, and the wire's differs by 1%. The full mesh's density of states is within 3% of the converged one. The phonons' own mesh wasn't refined."]}, "run_times": {"this_property": ["r²SCAN single point, 2 runs (5 atoms): 5 s (256 k-points) and 10 s (1,458 k-points) on 4 vCPUs (Intel Xeon).", "r²SCAN relaxation (5 atoms, 686 k-points, 4 steps): 8 s on 4 vCPUs (Intel Xeon).", "r²SCAN DFPT electron–phonon coupling with its ground state, Boltzmann resistivity and Eliashberg equations (5 atoms, 864 k-points, 32-point q-mesh, 16,384-point fine k- and q-mesh): 18 min on 16 vCPUs (Intel Xeon).", "Together these used 4.9 vCPU-hours."]}}